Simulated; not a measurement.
{"series": "β-Hydride elimination from X in PX3, in the gas", "what_changes": "the ligand X", "about": "These values are gathered from the members' own records, and the series may have further members that aren't given here. A pair of members is compared in the methods that have both. The methods disagree on it if two put it in opposite orders, each by more than any stated margin, and it's otherwise too close to tell if one is within that margin. Signs are counted likewise. A percentage is null where the mean size is within the margin. Agreement between methods doesn't show that they're right.", "quantities": [{"quantity": "the reaction's enthalpy at 298 K, in kJ/mol", "methods_and_checks": ["Single points, in Gaussian bases, on PBE0-D3(BJ) structures, with shared vibrational and spin–orbit terms. CCSD(T) is in a triple-zeta basis, with MP2's correction to quadruple zeta. A member may never have been made. The check that follows covers only the members that are marked as within it. On 16 measured enthalpies of reductive elimination (of H2, CH4, SiH4 or a halogen, mostly from groups 13 and 14), ωB97M-V is off by a mean of 11 kJ/mol (3.7%), and passes the marks that were set beforehand."], "members": [{"member": "PEt3 (X = Et)", "ωB97M-V": 115.5, "PBE0-D3(BJ)": 128.6, "r²SCAN-D4": 119.7, "ωB97M(2)": 117.1, "CCSD(T)": 111.6}, {"member": "P(nPr)3 (X = nPr, propyl)", "ωB97M-V": 103.4, "PBE0-D3(BJ)": 113.4, "r²SCAN-D4": 104.1, "ωB97M(2)": 105.0, "CCSD(T)": 101.0}, {"member": "P(iPr)3 (X = iPr, isopropyl)", "ωB97M-V": 89.8, "PBE0-D3(BJ)": 98.5, "r²SCAN-D4": 88.4, "ωB97M(2)": 90.8, "CCSD(T)": 87.7}, {"member": "P(iBu)3 (X = iBu, isobutyl)", "ωB97M-V": 96.9, "PBE0-D3(BJ)": 105.0, "r²SCAN-D4": 95.2, "ωB97M(2)": 99.0, "CCSD(T)": 95.5}, {"member": "P(tBu)3 (X = tBu, tert-butyl)", "ωB97M-V": 37.4, "PBE0-D3(BJ)": 42.2, "r²SCAN-D4": 31.8, "ωB97M(2)": 39.4, "CCSD(T)": 39.3}, {"member": "P(vinyl)3 (X = vinyl, vinyl)", "ωB97M-V": 165.2, "PBE0-D3(BJ)": 188.0, "r²SCAN-D4": 180.0, "ωB97M(2)": 162.3, "CCSD(T)": 159.8}, {"member": "P(NHMe)3 (X = NHMe, methylamido)", "ωB97M-V": 129.6, "PBE0-D3(BJ)": 138.8, "r²SCAN-D4": 134.0, "ωB97M(2)": 129.9, "CCSD(T)": 124.1}, {"member": "P(NMe2)3 (X = NMe2, dimethylamido)", "ωB97M-V": 116.4, "PBE0-D3(BJ)": 122.1, "r²SCAN-D4": 115.8, "ωB97M(2)": 116.0, "CCSD(T)": 110.8}, {"member": "P(NEtMe)3 (X = NEtMe, ethylmethylamido)", "ωB97M-V": 95.2, "PBE0-D3(BJ)": 98.3, "r²SCAN-D4": 90.7, "ωB97M(2)": 94.8, "CCSD(T)": 91.6}, {"member": "P(NEt2)3 (X = NEt2, diethylamido)", "ωB97M-V": 92.7, "PBE0-D3(BJ)": 94.4, "r²SCAN-D4": 86.5, "ωB97M(2)": 91.1, "CCSD(T)": 88.5}, {"member": "P(NiPr2)3 (X = NiPr2, diisopropylamido)", "ωB97M-V": 66.2, "PBE0-D3(BJ)": 61.8, "r²SCAN-D4": 48.2, "ωB97M(2)": 58.9}, {"member": "P(OMe)3 (X = OMe, methoxo)", "ωB97M-V": 161.3, "PBE0-D3(BJ)": 163.8, "r²SCAN-D4": 165.0, "ωB97M(2)": 158.3, "CCSD(T)": 155.9}, {"member": "P(OEt)3 (X = OEt, ethoxo)", "ωB97M-V": 136.9, "PBE0-D3(BJ)": 136.5, "r²SCAN-D4": 136.0, "ωB97M(2)": 135.2, "CCSD(T)": 135.3}, {"member": "P(OiPr)3 (X = OiPr, isopropoxo)", "ωB97M-V": 125.8, "PBE0-D3(BJ)": 122.8, "r²SCAN-D4": 121.6, "ωB97M(2)": 124.6, "CCSD(T)": 125.8}], "agreement": {"margin": 4.0, "all methods": {"on_each_member's_sign": {"agree": 14, "disagree": 0}, "on_each_pair's_order": {"agree": 81, "disagree": 1, "too_close_to_tell": 9}}, "PBE0-D3(BJ) against ωB97M-V": {"on_each_member's_sign": {"agree": 14, "disagree": 0}, "on_each_pair's_order": {"agree": 81, "disagree": 1, "too_close_to_tell": 9}, "mean_difference": 5.85, "mean_absolute_difference_as_percent_of_the_mean_size": 6.4, "mean_absolute_difference_in_changes_between_members_as_percent_of_their_mean_size": 20.0}, "r²SCAN-D4 against ωB97M-V": {"on_each_member's_sign": {"agree": 14, "disagree": 0}, "on_each_pair's_order": {"agree": 82, "disagree": 0, "too_close_to_tell": 9}, "mean_difference": -1.09, "mean_absolute_difference_as_percent_of_the_mean_size": 4.6, "mean_absolute_difference_in_changes_between_members_as_percent_of_their_mean_size": 19.8}, "ωB97M(2) against ωB97M-V": {"on_each_member's_sign": {"agree": 14, "disagree": 0}, "on_each_pair's_order": {"agree": 84, "disagree": 0, "too_close_to_tell": 7}, "mean_difference": -0.707, "mean_absolute_difference_as_percent_of_the_mean_size": 1.8, "mean_absolute_difference_in_changes_between_members_as_percent_of_their_mean_size": 7.1}, "CCSD(T) against ωB97M-V": {"on_each_member's_sign": {"agree": 13, "disagree": 0}, "on_each_pair's_order": {"agree": 71, "disagree": 0, "too_close_to_tell": 7}, "mean_difference": -3.02, "mean_absolute_difference_as_percent_of_the_mean_size": 2.9, "mean_absolute_difference_in_changes_between_members_as_percent_of_their_mean_size": 7.2}}}, {"quantity": "the saddle point's enthalpy over the separate reactants at 298 K, in kJ/mol", "methods_and_checks": ["Single points, in Gaussian bases, on PBE0-D3(BJ) structures, with shared vibrational and spin–orbit terms. CCSD(T) is in a triple-zeta basis, with MP2's correction to quadruple zeta. A member may never have been made. The check that follows covers only the members that are marked as within it. A check on 9 measured activation energies (of β-hydride elimination from alkyls of B, Al and Ga, and of the decay of SiH4, Si2H6 and GeH4) missed its marks, as only 5 gave a saddle in PBE0. With ωB97M-V added for such saddles, 9 of the same cases give one, and ωB97M-V is off by a mean of 10 kJ/mol (6.3%), and most on Si2H6, whose saddle lies under its products. Its changes between like molecules are 83% off, and too few are clear for a verdict."], "members": [{"member": "PEt3 (X = Et)", "ωB97M-V": 311.2, "PBE0-D3(BJ)": 290.0, "r²SCAN-D4": 276.2, "ωB97M(2)": 310.1, "CCSD(T)": 302.6}, {"member": "P(nPr)3 (X = nPr, propyl)", "ωB97M-V": 306.2, "PBE0-D3(BJ)": 284.5, "r²SCAN-D4": 269.9, "ωB97M(2)": 304.0, "CCSD(T)": 297.3}, {"member": "P(iPr)3 (X = iPr, isopropyl)", "ωB97M-V": 302.2, "PBE0-D3(BJ)": 280.2, "r²SCAN-D4": 271.4, "ωB97M(2)": 301.2, "CCSD(T)": 297.3}, {"member": "P(iBu)3 (X = iBu, isobutyl)", "ωB97M-V": 314.3, "PBE0-D3(BJ)": 290.3, "r²SCAN-D4": 280.3, "ωB97M(2)": 312.7, "CCSD(T)": 308.8}, {"member": "P(tBu)3 (X = tBu, tert-butyl)", "ωB97M-V": 287.1, "PBE0-D3(BJ)": 261.6, "r²SCAN-D4": 250.3, "ωB97M(2)": 284.0, "CCSD(T)": 279.6}, {"member": "P(vinyl)3 (X = vinyl, vinyl)", "ωB97M-V": 292.9, "PBE0-D3(BJ)": 278.4, "r²SCAN-D4": 271.3, "ωB97M(2)": 292.9, "CCSD(T)": 292.0}, {"member": "P(NHMe)3 (X = NHMe, methylamido)", "ωB97M-V": 281.1, "PBE0-D3(BJ)": 258.6, "r²SCAN-D4": 248.1, "ωB97M(2)": 280.5, "CCSD(T)": 273.9}, {"member": "P(NMe2)3 (X = NMe2, dimethylamido)", "ωB97M-V": 273.1, "PBE0-D3(BJ)": 252.2, "r²SCAN-D4": 241.5, "ωB97M(2)": 271.7, "CCSD(T)": 265.8}, {"member": "P(NEtMe)3 (X = NEtMe, ethylmethylamido)", "ωB97M-V": 275.8, "PBE0-D3(BJ)": 253.1, "r²SCAN-D4": 241.8, "ωB97M(2)": 274.3, "CCSD(T)": 268.9}, {"member": "P(NEt2)3 (X = NEt2, diethylamido)", "ωB97M-V": 267.2, "PBE0-D3(BJ)": 243.9, "r²SCAN-D4": 232.1, "ωB97M(2)": 264.6, "CCSD(T)": 259.2}, {"member": "P(NiPr2)3 (X = NiPr2, diisopropylamido)", "ωB97M-V": 330.6, "PBE0-D3(BJ)": 315.2, "r²SCAN-D4": 294.7, "ωB97M(2)": 324.0}, {"member": "P(OMe)3 (X = OMe, methoxo)", "ωB97M-V": 270.4, "PBE0-D3(BJ)": 256.1, "r²SCAN-D4": 245.2, "ωB97M(2)": 273.6, "CCSD(T)": 277.0}, {"member": "P(OEt)3 (X = OEt, ethoxo)", "ωB97M-V": 259.9, "PBE0-D3(BJ)": 245.4, "r²SCAN-D4": 233.8, "ωB97M(2)": 262.1, "CCSD(T)": 265.7}, {"member": "P(OiPr)3 (X = OiPr, isopropoxo)", "ωB97M-V": 254.4, "PBE0-D3(BJ)": 240.1, "r²SCAN-D4": 228.2, "ωB97M(2)": 255.5, "CCSD(T)": 259.3}], "agreement": {"margin": 4.0, "all methods": {"on_each_member's_sign": {"agree": 14, "disagree": 0}, "on_each_pair's_order": {"agree": 76, "disagree": 2, "too_close_to_tell": 13}}, "PBE0-D3(BJ) against ωB97M-V": {"on_each_member's_sign": {"agree": 14, "disagree": 0}, "on_each_pair's_order": {"agree": 80, "disagree": 0, "too_close_to_tell": 11}, "mean_difference": -19.8, "mean_absolute_difference_as_percent_of_the_mean_size": 6.9, "mean_absolute_difference_in_changes_between_members_as_percent_of_their_mean_size": 17.6}, "r²SCAN-D4 against ωB97M-V": {"on_each_member's_sign": {"agree": 14, "disagree": 0}, "on_each_pair's_order": {"agree": 79, "disagree": 0, "too_close_to_tell": 12}, "mean_difference": -31.5, "mean_absolute_difference_as_percent_of_the_mean_size": 11.0, "mean_absolute_difference_in_changes_between_members_as_percent_of_their_mean_size": 20.5}, "ωB97M(2) against ωB97M-V": {"on_each_member's_sign": {"agree": 14, "disagree": 0}, "on_each_pair's_order": {"agree": 83, "disagree": 0, "too_close_to_tell": 8}, "mean_difference": -1.09, "mean_absolute_difference_as_percent_of_the_mean_size": 0.7, "mean_absolute_difference_in_changes_between_members_as_percent_of_their_mean_size": 9.9}, "CCSD(T) against ωB97M-V": {"on_each_member's_sign": {"agree": 13, "disagree": 0}, "on_each_pair's_order": {"agree": 66, "disagree": 2, "too_close_to_tell": 10}, "mean_difference": -3.72, "mean_absolute_difference_as_percent_of_the_mean_size": 2.2, "mean_absolute_difference_in_changes_between_members_as_percent_of_their_mean_size": 26.5}}}]}